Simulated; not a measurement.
{"formula": "KSrUCl6", "space_group": "P-31c", "property": "relaxed structure and formation energy", "method": {"name": "r²SCAN+U (U = 1 eV on uranium)", "program": "dft", "known_error": "On oxides and halides of Ce and uranium in our tests, it missed measured formation enthalpies by 0.04 eV per atom on average."}, "notes": ["A learned potential took the relaxation's first steps, and DFT finished it. No distortion of lower symmetry was looked for, except any that an order of spins or orbitals brings, so the crystal may be unstable against one.", "The values with spin–orbit coupling rest on a further run, with no atom moved and the spins started along c. All the others leave it out.", "The hull is built from a list of measured and predicted phases of these elements, in the same method. Most of those were relaxed by a learned potential and then loosely by DFT, which in a few left the potential's cell as it was.", "The energies of the metals with a U, and of O₂, F₂ and Cl₂, each have a shift that is fitted to measured formation enthalpies.", "The formation energy is relative to bcc K, fcc Sr (ferromagnetic in r²SCAN, unlike the real metal; the moments lower that metal by about 8 meV per Sr atom), uranium's fitted energy and Cl₂'s fitted energy.", "Our list of phases has no other structure of this formula, so none was compared.", "The moments on uranium are the spins alone, without the orbital moment, which opposes the spin and is usually as large or larger. The real moments on uranium, and their order, may be quite different, or they may vanish.", "Uranium has no stable isotope, so this crystal is radioactive.", "The formation energy isn't corrected for spin–orbit coupling.", "In our tests on UO₂, CeO₂ and CeF₃, the gap in r²SCAN+U was about 1 to 3 eV too narrow (against the measured gaps in Chen and Kaltsoyannis, J. Phys. Chem. C 126, 11426, 2022; Lukens et al., Chemical Science, 2023; and Itoh et al., Journal of Luminescence, 2009).", "With spin–orbit coupling a gap in r²SCAN+U is usually too narrow, so it needn't be nearer the real one than the gap without.", "r²SCAN+U can choose the wrong magnetic order, or give one to a crystal that really has none."], "caution": "Some of these results are doubtful; see the notes after them.", "values": {"formation_energy_eV_per_atom": -2.429, "energy_above_hull_meV_per_atom": 55, "band_gap_eV": 2.58, "gap_is_direct": true, "least_direct_gap_eV": 2.58, "density_g_per_cm3": 3.08, "volume_Å3_per_atom": 34.56, "magnetic_order": "ferromagnetic", "kind_of_order_is_decided_in_this_method": false, "net_moment_μB_per_formula_unit": 3.0, "band_gap_with_spin_orbit_eV": 2.34, "dimensions_of_bonding": 3, "is_polar": false, "nearest_neighbours_Å": {"U–Cl": 2.78, "Sr–Cl": 2.9, "K–Cl": 3.18}, "neighbours": {"K": "6 Cl at 3.18 Å [KCl₆ octahedron, angles 86 to 94°]", "Sr": "6 Cl at 2.90 Å [SrCl₆ octahedron, angles 79 to 95°]", "U": "6 Cl at 2.78 Å [UCl₆ octahedron, angles 83 to 93°]", "Cl": "1 U at 2.78 Å, 1 Sr at 2.90 Å and 1 K at 3.18 Å"}, "lowest_mixture_of_other_formulas": [{"formula": "KUCl4", "space_group": "Pnma", "share_of_atoms": 0.667, "formation_energy_eV_per_atom": -2.308, "structure_is_from": "our own calculations"}, {"formula": "SrCl2", "space_group": "Fm-3m", "share_of_atoms": 0.333, "formation_energy_eV_per_atom": -2.837, "structure_is_from": "the Materials Project"}], "energy_above_that_mixture_meV_per_atom": 55}, "structure": {"cell": {"a": 7.466, "c": 12.885}, "sites": [["K", "2b", 0, 0, 0], ["Sr", "2c", "1/3", "2/3", 0.25], ["U", "2d", "2/3", "1/3", 0.25], ["Cl", "12i", 0.0121, 0.3664, 0.6317]], "relaxed_in": "r²SCAN+U (U = 1 eV on uranium)", "before_relaxation": {"source": "a calculated one from the Alexandria database", "space_group": "P-31c", "cell": {"a": 7.486, "c": 13.295}, "sites": [["K", "2b", 0, 0, 0], ["Sr", "2c", "1/3", "2/3", 0.25], ["U", "2d", "2/3", "1/3", 0.25], ["Cl", "12i", 0.0148, 0.3697, 0.6348]]}}, "notes_on_the_results": {"notes": ["Through its 6 Cl, Sr shares edges with 3 U. Through its 6 Cl, U shares edges with 3 Sr. That count leaves out K.", "The magnetic order is undecided, since the lowest states are too close to rank with confidence. The spins lie 7.5 Å or more apart and hardly couple, so they would be paramagnetic at all but the lowest temperatures.", "Occupations of the f shells' natural orbitals, out of 1 for each spin, with U = 1 eV on uranium: U, majority 1.00 × 3, 0.05, 0.04 × 2, 0.00 and minority 0.04, 0.03 × 2, 0.01 × 3, 0.00. These 5f orbitals are found without spin–orbit coupling, which would mix them, so the real states are combinations of them.", "The electrons with a U may settle in several states, and this is the lowest that a search found in this cell.", "The band gap is direct, at M. Both edges of the gap belong to the majority spin. The valence bands are as high at a point near k = (0.67, −0.33, 0.17), to within 0.01 eV. Here k is in the reciprocal axes of the conventional cell."]}, "run_times": {"relaxation_and_ground_state": ["The learned potential PET-OMat, first guess at the structure, which DFT may not use (18 atoms): 8 s on 4 vCPUs (AMD EPYC).", "r²SCAN+U single point, 12 runs (18 atoms): from 33 s (12 k-points, spin-polarised, light settings) to 11 min (18 k-points, spin-polarised) on 4 vCPUs (Intel Xeon), summing to 44 min.", "r²SCAN+U single point, 6 runs (spin-polarised): from 26 s (36 atoms, 9 k-points, light settings) to 69 s (36 atoms, 16 k-points, light settings) on 16 vCPUs (Intel Xeon), summing to 4.7 min.", "r²SCAN+U search for the lowest filling of the orbitals, 2 runs (18 atoms, 2×2×2 k-mesh, spin-polarised, light settings): 30 s to 11 min each on 4 vCPUs (Intel Xeon).", "r²SCAN+U relaxation (18 atoms, 18 k-points, spin-polarised, 7 steps): 99 s on 16 vCPUs (Intel Xeon).", "r²SCAN+U single point with band energies, 3 runs (18 atoms, spin-polarised): from 20 s (12 k-points, bands at 13 k-points) to 56 s (75 k-points, bands at 27 k-points) on 16 vCPUs (Intel Xeon), summing to 1.9 min.", "r²SCAN+U+SOC single point with band energies, 2 runs (18 atoms, 12 k-points): 3.2 min (bands at 13 k-points) and 9.6 min (with a search for the band edges over many further k-points) on 16 vCPUs (Intel Xeon).", "Together these used 9.3 vCPU-hours."]}}